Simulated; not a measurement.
{"fragment": "Ir", "formula": "Ir", "face": "IrSi(011)", "about": "Part of a network of reactions for the thermal atomic layer deposition of IrSi on itself. The slab was cut from the crystal at rev-vdW-DF2's lattice (a = 5.556, b = 3.295, c = 6.265 Å), and is 7.4 Å thick, with its lowest 50% of atoms held and Si outermost. In rev-vdW-DF2 it had the lowest surface energy, by only 1 to 3%, of 38 endings of 9 low-index faces that aren't polar, each in its smallest cell, at chemical potentials midway between those of the film's equilibria with its two neighbouring solids. In rev-vdW-DF2's tests of this slab with Cl, CO and an adatom, a finer k-mesh than the energies' moved an energy of adsorption by up to 0.03 eV (1.6%), and more held layers by 0.07 eV (4.1%), where the percentages are of those energies' mean size.", "method": "Plane-wave PAW DFT. rev-vdW-DF2 made the structures and vibrations, from starts that learned potentials proposed, and r²SCAN+rVV10, optB88-vdW and RPBE are single points on those structures. optB88-vdW is close kin to rev-vdW-DF2, so their agreement shows little, and RPBE has no dispersion, so it binds large fragments too weakly. A star marks what is adsorbed. Each fragment is alone in its cell on a clean face, where a film that grows is crowded and rough. Energies are electronic, with no zero-point energy unless they say so. The slab is Ir48Si48, with its lowest 48 atoms held, in a cell of 1.57 nm² by 22.5 Å, with a dipole correction. Its k-mesh is 2×2 shifted for structures and 2×2 shifted for energies, which are extrapolated from a Gaussian smearing of 0.2 eV. Each energy had a search for lower electronic states. rev-vdW-DF2's also tested for a magnet, and the other methods have spin only where it found one. Free molecules and solids were relaxed in rev-vdW-DF2 too, in cells and meshes of their own, and each method has one cutoff for them and the slab. Atoms count as bonded within 1.22 times the sum of their covalent radii plus 0.1 Å, and hollows of different stacking aren't told apart. Wavenumbers are with the slab held still, so by the reduced mass the stretch of a bond to one of its atoms is too low, by up to about half where that atom is much the lighter.", "search": "The learned potential PET-MAD relaxed 32 starts, which were made by docking it at random sites. Another learned potential relaxed 48 more starts. DFT relaxed 2 of the proposed structures.", "known_errors": ["Against 9 binding energies of H, O and small molecules on Ru, Rh and Ir, derived from measurements, the mean absolute error was 0.33 eV (29% of the mean size) in rev-vdW-DF2, 0.49 (43%) in r²SCAN+rVV10, 0.33 (29%) in optB88-vdW and 0.29 (25%) in RPBE. In rev-vdW-DF2, all of them were too strong. RPBE's error is mostly that of NH₃ and two alkanes, which it binds too weakly or not at all. In rev-vdW-DF2, 7 differences between them of over 0.2 eV (0.61 on average) were 25% off, and 100% had the right sign. So rev-vdW-DF2 missed our pass mark (0.2 eV and 25%, with differences under 50% off and 85% right in sign). Trends between faces are barely tested. No measured case had a halogen, a precursor or a large ligand, or was on Mo or a compound.", "A random 75 early fragments were searched again, about three times as hard and from another seed. In rev-vdW-DF2 that found a state over 0.1 eV lower (3% of a mean formation energy) in 6 of them, by at most 0.8 eV. The larger ones among them had had about 50 to 65 starts on PET-MAD, where later ones have 112."], "formation_energy_eV": {"reaction": "Ir(solid) → Ir*", "rev-vdW-DF2": 1.2, "r²SCAN+rVV10": 1.33, "optB88-vdW": 1.1, "RPBE": 1.08, "range": "0.25 eV, 21% of their mean size (0.23 eV without RPBE)", "signs": "agree"}, "in_rev-vdW-DF2": {"bonded": "Ir to 4 Ir and 2 Si", "bonds_to_the_slab_Å": {"Ir1–Si(s)": [2.25, 2.35], "Ir1–Ir(s)": [2.57, 2.67, 2.71, 2.83]}, "bader_charge_e": -0.9, "work_function_eV": {"clean": 4.95, "with_it": 4.91}, "d_band_centre_of_the_bonded_atoms_when_clean_eV": -2.11, "largest_move_of_a_slab_atom_Å": 0.6, "wavenumbers_cm-1": "123 134 156", "poses_and_their_eV_above_it_on_the_structures_mesh": [["Ir to 4 Ir and 2 Si", 0.0], ["Ir to 2 Ir and 2 Si", 0.82]], "structure_Å": "Ir1 0.00 0.00 0.66; Si(s) -0.21 0.16 -1.67; Ir(s) 1.86 1.32 -0.72; Ir(s) -2.46 -0.21 -0.71; Ir(s) -0.51 -2.18 -0.61; Ir(s) -0.74 2.35 -0.47; Si(s) 1.89 -1.19 0.46"}, "run_times": ["a search for a fragment's poses with the learned potential PET-MAD (97 atoms): 107 s on 16 vCPUs (Intel Xeon).", "relaxations with a learned potential, and not DFT (97 atoms): 4 s on one shared H100.", "rev-vdW-DF2 relaxation of a slab, 3 runs (96 to 97 atoms): 55 to 283 s each on 16 vCPUs (AMD EPYC, Intel Xeon).", "rev-vdW-DF2 single point on a slab, with a search for lower electronic states, 3 runs (96 to 97 atoms): 24 to 241 s each on 16 vCPUs (AMD EPYC).", "r²SCAN+rVV10 single point on a slab, with a search for lower electronic states, 2 runs (96 to 97 atoms): 126 to 156 s each on 16 vCPUs (AMD EPYC).", "optB88-vdW single point on a slab, with a search for lower electronic states, 2 runs (96 to 97 atoms): 24 to 34 s each on 16 vCPUs (AMD EPYC).", "RPBE single point on a slab, with a search for lower electronic states, 2 runs (96 to 97 atoms): 22 to 35 s each on 16 vCPUs (AMD EPYC, Intel Xeon).", "rev-vdW-DF2 force constants of an adsorbate by finite differences in the DFT code (97 atoms): 127 s on 16 vCPUs (AMD EPYC)."]}